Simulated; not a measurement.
{"formula": "CaMnSbO6", "space_group": "P-31c", "property": "Bader charges", "method": {"name": "r²SCAN+U (U = 1.7 eV on Mn), with Bader's analysis of the density", "program": "our DFT code", "known_error": "In our tests on over 100 crystals, our DFT code's and VASP's mean charges of an element differed by 0.01 e in the median, and by about 0.3 e at most, in perchlorates, where our DFT code's match a calculation with all the electrons."}, "notes": ["A Bader charge is not an oxidation state: in a salt it's usually smaller, and in an alloy it also counts how the atoms share the space.", "Our own script averages the atoms' charges, and gives any maximum of the density on a bond between two like atoms of a non-metal or metalloid to those atoms.", "Electrons between the atoms, as in an electride, count as an atom's unless the density has a maximum there.", "The values leave out spin–orbit coupling.", "The remaining notes are on the crystal's structure and ground state.", "r²SCAN+U can choose the wrong magnetic order, or give one to a crystal that really has none."], "caution": "The crystal's structure or ground state is in some doubt; see the notes after the results.", "structure": {"cell": {"a": 5.114, "c": 9.931}, "sites": [["Ca", "2b", 0, 0, 0], ["Mn", "2c", "1/3", "2/3", 0.25], ["Sb", "2d", "2/3", "1/3", 0.25], ["O", "12i", 0.0134, 0.3758, 0.1432]], "relaxed_in": "r²SCAN+U (U = 1.7 eV on Mn)", "starting_structure": "a calculated one from the Alexandria database"}, "values": {"mean_charges_e": {"Ca": 1.67, "Mn": 2.04, "Sb": 3.05, "O": -1.13}, "mean_basin_volumes_Å3": {"Ca": 12.1, "Mn": 6.5, "Sb": 9.1, "O": 14.1}}, "ground_state": {"method": "r²SCAN+U", "program": "our DFT code", "energy_above_hull_meV_per_atom": 130, "magnetic_order": "ferromagnetic"}, "notes_on_the_results": {"notes": ["The remaining notes are on the crystal's structure and ground state.", "The crystal comes out as a metal with its U, which suits insulators: a U favours moments, and an order of charges or orbitals that would open a gap can be missed."]}, "run_times": {"this_property": ["Our DFT code, r²SCAN+U single point with Bader charges (18 atoms, 600 k-points, spin-polarised): 46 s on 16 vCPUs (AMD EPYC)."]}}